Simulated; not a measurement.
{"formula": "Na3LaBi2S6", "space_group": "C2/m", "property": "refractive index and optical absorption", "method": {"name": "r²SCAN by independent particles, moved to HSE06's gap, without excitons, local fields, phonons or spin–orbit coupling", "program": "dft", "known_error": "In our tests on 54 crystals with direct gaps over 1.2 eV, it missed the refractive index measured below the gap by 3% on average, while Abbe numbers were about a quarter too high, and absorption near the edge was often only half the measured."}, "notes": ["If p, d or f levels of Bi form a band edge, spin–orbit coupling mixes them, which can brighten a weak or forbidden transition, though not one that parity forbids, and can shrink the spread between polarisations. r²SCAN misplaces the f levels of La, so the transitions from or to them are unreliable.", "The onsets share the error of HSE06's gap. In our tests on 56 compounds of Tl, Pb or Bi, HSE06 without spin–orbit coupling missed the measured gap by 0.5 eV on average, and was usually too wide.", "Coordinates of k are in the reciprocal axes of the conventional cell.", "The remaining notes are on the crystal's structure and ground state.", "Without spin–orbit coupling, the gap in r²SCAN of a compound of Pb, Bi or Po can be far wider than the real one, as it is in PbTe and Bi₂Te₃.", "With spin–orbit coupling a gap in r²SCAN is usually too narrow, so it needn't be nearer the real one than the gap without."], "caution": "Some of these results are doubtful; see the notes after them.", "values": {"refractive_index_at_long_wavelengths": 2.62, "electronic_permittivity": 6.87, "refractive_index_at_589_nm": 2.85, "refractive_index_at_589_nm_by_polarisation": {"perpendicular to the ab plane": 2.69, "along a": 2.93, "along b": 2.93}, "birefringence_at_long_wavelengths": 0.183, "birefringence_at_589_nm": 0.246, "abbe_number": 9.0, "onset_of_direct_absorption_at_1_per_μm_eV": 3.29, "onset_above_band_gap_eV": 0.33, "onset_of_direct_absorption_at_10_per_μm_eV": 3.44, "direct_absorption_at_589_nm_per_μm": 0, "efficiency_of_an_ideal_solar_cell_0.5_μm_thick_by_direct_absorption_percent": 2.3}, "structure": {"cell": {"a": 7.108, "b": 12.315, "c": 7.106, "beta": 109.43}, "sites": [["Na", "2a", 0, 0, 0], ["Na", "4g", 0, 0.33, 0], ["La", "2d", 0, 0.5, 0.5], ["Bi", "4h", 0, 0.1665, 0.5], ["S", "4i", 0.2405, 0, 0.7395], ["S", "8j", 0.2485, 0.3303, 0.7376]], "relaxed_in": "r²SCAN", "starting_structure": "a calculated one from the Alexandria database"}, "ground_state": {"method": "r²SCAN", "program": "dft", "energy_above_hull_meV_per_atom": 0, "magnetic_order": "none"}, "notes_on_the_results": {"notes": ["Every transition is moved up by 0.35 eV, which makes the least direct gap 3.10 eV, as in HSE06. The band gap in HSE06 is 2.96 eV, and without phonons nothing is absorbed between the two.", "The transition across r²SCAN's least direct gap, at a point near k = (0.06, 0, 0.19), is weak: its Kane energy 2|p|²/m is 0.10 eV, as a mean over polarisations. The first transition at that point whose mean Kane energy is 1 eV or more lies 0.89 eV higher.", "Some polarisation reaches 1 per μm at 3.26 eV, and at 3.35 eV all of them do, a spread of 0.09 eV. The first polarisation lies at 37° from c and the last at 15° from a, 88° apart.", "Up to 10 eV, the mean ε₂, smoothed by 0.1 eV, has peaks of 19 at 4.4 eV, 7.1 at 7.5 eV and 3.5 at 9.4 eV.", "Sunlight (AM1.5G) offers 2.1 mA/cm² above the band gap of 2.96 eV, of which a film 500 nm thick on a mirror, with no reflection at its front, absorbs 1.0 by direct transitions. With only the radiative loss of a perfect absorber with that gap, a film's efficiency would be 2.3%.", "Spin–orbit coupling, which is left out, narrows the least direct gap by 0.68 eV, and may move the onsets by as much. The Abbe number would be lower, with the edge so near to blue light. A solar cell's efficiency could be far from this one."]}, "run_times": {"this_property": ["HSE06 single point with band energies (12 atoms, 36 k-points, bands at 9 k-points): 17 s on 16 vCPUs (AMD EPYC).", "r²SCAN single point with independent-particle optics (12 atoms, 4×4×4 k-mesh, 118 bands, k·p interpolation between the k-points): 80 s on 4 vCPUs (AMD EPYC).", "r²SCAN single point with independent-particle optics (12 atoms, 4×4×4 k-mesh, 1 k-point for the optics, 37 empty bands): 18 s on 4 vCPUs (AMD EPYC).", "Together these used 11 vCPU-minutes."]}}